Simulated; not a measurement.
{"formula": "InGaF4", "space_group": "C2/m", "property": "electric field gradients and quadrupole couplings", "method": {"name": "r²SCAN", "program": "dft", "known_error": "In our tests on 74 crystals, 83 quadrupole couplings of various elements lay typically 10% from the measured ones, and within 25% four times in five, though small ones can be far off."}, "notes": ["The gradients are for atoms at rest. Vzz is the tensor's principal value of largest size. A coupling is the size of eQVzz/h, for the isotope's tabulated quadrupole moment Q (Stone, IAEA, INDC(NDS)-0833, 2021). A site's number counts its element's sites in the structure's order.", "Spin–orbit coupling is left out, which can move the gradients at and beside In. In our tests it moved some heavy elements' by next to nothing, and Bi's in Bi₂Se₃ by over half.", "The remaining notes are on the crystal's structure and ground state.", "The gap of a halide in r²SCAN is typically 25 to 35% too narrow, by our tests."], "values": {"sites": {"In": {"Vzz_1e21_V_per_m2": -3.38, "asymmetry": 0.41, "isotope": "115In", "quadrupole_coupling_size_MHz": 63.1, "highest_NQR_line_MHz": 10.4}, "Ga": {"Vzz_1e21_V_per_m2": -6.5, "asymmetry": 0.02, "Vzz_axis": "towards a neighbouring F", "isotope": "69Ga", "quadrupole_coupling_size_MHz": 26.9, "highest_NQR_line_MHz": 13.4}, "F1": {"Vzz_1e21_V_per_m2": 14.0, "asymmetry": 0.06}, "F2": {"Vzz_1e21_V_per_m2": 12.7, "asymmetry": 0.27}, "F3": {"Vzz_1e21_V_per_m2": 10.1, "asymmetry": 0.26}}}, "structure": {"cell": {"a": 7.504, "b": 7.32, "c": 7.323, "beta": 120.02}, "sites": [["In", "4i", 0.2559, 0, 0.4855], ["Ga", "4e", 0.25, 0.25, 0], ["F", "4g", 0, 0.1964, 0], ["F", "4i", 0.2615, 0, 0.9225], ["F", "8j", 0.1016, 0.3097, 0.7172]], "relaxed_in": "r²SCAN", "starting_structure": "a calculated one from the Open Quantum Materials Database"}, "ground_state": {"method": "r²SCAN", "program": "dft", "energy_above_hull_meV_per_atom": 11, "magnetic_order": "none"}, "notes_on_the_results": {"notes": ["Among the atoms of Ga, Vzz lies along 2 different directions.", "By Löwdin's projections, Ga's p orbital along the axis of Vzz holds 0.38 electrons, and the two across it 0.36 each on average. These counts move charge from anions to cations, so they compare only between sites with like neighbours, and to about 0.03 electron. In our tests an imbalance of under 0.2 electron followed the gradient poorly.", "The remaining notes are on the crystal's structure and ground state.", "The crystal lies 11 meV per atom above another structure of this formula, one from OQMD in space group C2/c."]}, "run_times": {"this_property": ["r²SCAN single point with electric field gradients (12 atoms, 200 k-points): 10 s on 4 vCPUs (AMD EPYC).", "r²SCAN single point (12 atoms, 200 k-points): 16 s on 4 vCPUs (AMD EPYC).", "Together these used 1.7 vCPU-minutes."]}}